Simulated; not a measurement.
{"formula": "Y2ZnTe", "space_group": "Cmcm", "property": "magnetic moments under pressure", "method": {"name": "r²SCAN+rVV10, from cells of slightly less and more volume with the shape and atoms relaxed, at 0 K", "program": "dft", "known_error": "In our tests of r²SCAN on three strongly magnetic metals, the net moment's fall with pressure was within 12% of the measured one in two of them, but three times too small in YFe₂, and in 29 crystals whose d ln m/d ln V was 1 or more, another meta-GGA found no magnetic order in half, and typically differed by a factor of two in the rest."}, "notes": ["The values leave out spin–orbit coupling."], "caution": "The crystal's structure or ground state is in some doubt; see the notes after the results.", "structure": {"cell": {"a": 4.184, "b": 23.555, "c": 4.263}, "sites": [["Y", "4c", 0, 0.063, 0.25], ["Y", "4c", 0, 0.3337, 0.25], ["Zn", "4c", 0, 0.4626, 0.25], ["Te", "4c", 0, 0.1955, 0.25]], "relaxed_in": "r²SCAN+rVV10", "starting_structure": "a calculated one from the Alexandria database"}, "values": {"log_moment_slope_with_log_volume": 2.12, "hydrostatic_bulk_modulus_GPa": 64.5}, "ground_state": {"method": "r²SCAN+rVV10", "program": "dft", "energy_above_hull_meV_per_atom": 22, "magnetic_order": "ferromagnetic", "kind_of_order_is_decided_in_this_method": false}, "notes_on_the_results": {"notes": ["With 2% less and more volume (steps of 0.02 in ln V), and the shape and atoms relaxed, in the same magnetic order, the pressure changes by +1.35 and −1.23 GPa, which is a bulk modulus of 64.5 GPa. Each 1% of volume changes a by 0.33%, b by 0.38% and c by 0.29%.", "The integral of the spin density's size, which is 0.13 μB per atom, changes by −3.88% when squeezed and by +4.59% when stretched, so d ln m/d ln V is 2.12. The net moment changes by −0.014 and +0.018 μB per formula unit.", "The remaining notes are on the crystal's structure and ground state.", "The magnetic order is undecided, since the lowest states are too close to rank with confidence. DFT often gives a metal weak moments that the real one lacks, so this one's may not be real."]}, "run_times": {"this_property": ["r²SCAN+rVV10 relaxation in a fixed cell, 8 runs (8 atoms, 480 k-points, spin-polarised): from 36 s (2 steps) to 64 s (3 steps) on 16 vCPUs (AMD EPYC), summing to 6.5 min."]}}